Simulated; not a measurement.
{"formula": "Ba6P2SBr2", "space_group": "C2/m", "property": "plasma frequency and Fermi velocity", "method": {"name": "r²SCAN+rVV10", "program": "The DFT code and BoltzTraP2 26.3.1", "known_error": "In our tests on 28 metals, its plasma frequencies missed the measured ones by 13% in the median and were mostly too high, most of all in the magnets Fe and FeSn, at 1.7 and 2.6 times the measured."}, "notes": ["BoltzTraP2 interpolated the bands from 1098 irreducible k-points. The sums over the Fermi surface are at 300 K, without spin–orbit coupling. The plasma frequency is Drude's, unscreened. All electrons are taken to have one mean free path λ, which isn't calculated. Correlations that make electrons heavier are left out.", "These are the figures of the magnetic order that is given, and can change much with that order."], "caution": "The crystal's structure or ground state is in some doubt; see the notes after the results.", "structure": {"cell": {"a": 8.032, "b": 13.852, "c": 8.096, "beta": 109.35}, "sites": [["Ba", "4i", 0.2632, 0, 0.7787], ["Ba", "8j", 0.2426, 0.167, 0.2222], ["P", "4g", 0, 0.3319, 0], ["S", "2a", 0, 0, 0], ["Br", "4h", 0, 0.1665, 0.5]], "relaxed_in": "r²SCAN+rVV10", "starting_structure": "a calculated one from the Alexandria database"}, "values": {"plasma_frequency_eV": 1.73, "rms_fermi_velocity_1e5_m_per_s": 3.22, "resistivity_times_mean_free_path_1e-16_ohm_m2": 55.2, "lowest_plasma_frequency_eV": 1.51, "highest_plasma_frequency_eV": 1.96, "resistivity_times_mean_free_path_along_best_axis_1e-16_ohm_m2": 42.9, "resistivity_times_mean_free_path_along_worst_axis_1e-16_ohm_m2": 73.0, "spin_polarisation_of_current_percent": -6}, "ground_state": {"method": "r²SCAN+rVV10", "program": "dft", "energy_above_hull_meV_per_atom": 26, "magnetic_order": "ferromagnetic"}, "notes_on_the_results": {"notes": ["The plasma frequency is 1.96 eV at 6° from [101], 1.68 at 5° from [10−1] and 1.51 along b, with a root mean square of 1.73.", "The resistivity times λ is 42.9 × 10⁻¹⁶ Ω m² at 5° from [101], 57.6 at 4° from [10−1] and 73.0 along b, with a harmonic mean of 55.2.", "The mean plasma frequency is 1.19 eV for the majority spin and 1.26 eV for the minority spin, which add in squares. In these sums the two spins have 0.18 and 0.25 states per eV and atom, with root-mean-square velocities of 3.44 and 3.06 × 10⁵ m/s. With one relaxation time, the current's spin polarisation is 6%, in favour of the minority spin.", "The remaining notes are on the crystal's structure and ground state.", "DFT often gives a metal weak moments that the real one lacks, so this one's may not be real.", "The ground state's Fermi level lies about 0.4 eV above a gap of about 0.4 eV, with 1 electron between them for every 11 atoms."]}, "run_times": {"this_property": ["r²SCAN+rVV10 single point with band energies, 7 runs (11 atoms, 6×6×6 k-mesh, spin-polarised): from 39 s (bands at 60 k-points) to 1.9 min (bands at 1,098 k-points) on 16 vCPUs, summing to 7.2 min.", "BoltzTraP2, band interpolation and Boltzmann transport, 4 runs (11 atoms, 7 bands): from 2 s (60 irreducible k-points) to 5 s (1,098 irreducible k-points) on 4 vCPUs (AMD EPYC), summing to 11 s.", "Together these used 1.9 vCPU-hours."]}}